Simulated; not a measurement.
{"formula": "ZnSnF6", "space_group": "R-3", "property": "point defect", "of": {"defect": "interstitial H"}, "method": {"name": "r²SCAN supercell at one k-point, searched from several starting structures in PBEsol, corrected for its size, and set against HSE06's band edges", "program": "VASP 6.6.1, with our DFT code for the band edges and the permittivity, and pydefect 0.10.1 for the correction", "known_error": "This sort of defect wasn't checked systematically, but donors' levels deeper than 0.1 eV were 0.4 eV from measured ones on average, and anion vacancies' 0.6 eV; formation energies were 0.5 eV off for Schottky and Frenkel pairs, nearly all in halides, and a like calculation of neutral oxygen vacancies was 0.8 eV off."}, "notes": ["Charges from +1 to −1 were calculated, in a supercell of 64 atoms whose images lie 10.3 Å apart. There, at one mean-value k-point, away from Γ, VASP relaxed eleven defect structures with PBEsol, and then, with r²SCAN, the best at each charge that the defect held. A relaxation stops, often at its first step in the second functional, once it is predicted to gain under 4 meV more in the first or 8 meV in the second, and that gain is counted. One that runs out of steps may have up to 50 meV left. The size correction (after Kumagai and Oba) uses a static permittivity of 5.7 to 6.4 by axis.", "Only its likeliest places were calculated, so a lower one may have been missed. Only the nearest neighbours are listed, so longer bonds may be left out. HSE06 often makes so wide a gap too narrow, by a few tenths of an eV or, in the widest, by over 2 eV, so levels may lie further from one edge or both than is given, and one just inside the true gap may be missed. The edges' error also passes into the formation energies of charged states, and of those with a shallow or localised carrier.", "The remaining notes are on the crystal's structure and ground state.", "The gap of a halide in r²SCAN is typically 25 to 35% too narrow, by our tests."], "caution": "Some of these results are doubtful; see the notes after them.", "structure": {"cell": {"a": 5.137, "c": 13.936}, "sites": [["Zn", "3a", 0, 0, 0], ["Sn", "3b", 0, 0, 0.5], ["F", "18f", 0.0037, 0.373, 0.2488]], "relaxed_in": "r²SCAN", "starting_structure": "a calculated one from the Materials Project"}, "values": {"host_band_gap_eV": 6.36, "stable_charges": null, "transition_levels": [{"charges": "+1/0", "above_valence_band_eV": null, "below_conduction_band_eV": null}, {"charges": "0/-1", "above_valence_band_eV": null, "below_conduction_band_eV": null}], "formation_energy_with_fermi_level_at_valence_band_top_eV": {"+1": -3.21, "0": null, "-1": 7.86}, "formation_energy_with_fermi_level_in_mid_gap_eV": -0.03, "growth_for_these_energies": {"favours_the_defect": "most", "chemical_potentials_from_elements_at_0_K_eV": {"H": -0.71}, "in_equilibrium_with": ["H₂ gas at 1000 K and 1 bar"]}, "unpaired_electrons": {"+1": 0, "0": 1, "-1": 0}}, "ground_state": {"method": "r²SCAN", "program": "our DFT code", "energy_above_hull_meV_per_atom": 0, "magnetic_order": "none"}, "notes_on_the_results": {"notes": ["Aligned by the mean electrostatic potential, HSE06's valence-band top lies 1.34 eV below r²SCAN's, and its conduction-band bottom 0.41 eV above r²SCAN's, whose gap is 4.61 eV with the supercell's settings. These values leave out spin–orbit coupling, which hardly changes the ground state's gap. Unless it is said below, a deep level stays put while those edges move, so its depth changes by that edge's shift.", "The charges' crossing (+1/−1) lies 5.54 eV above the valence-band top.", "At a charge of +1, it has 2 F at 1.12 to 1.21 Å. At a charge of −1, it has 1 Sn at 1.70 Å. At a charge of 0 the defect has the localised electron. 46% of its orbital is on one Sn, with 34% in all on four F nearby. The Sn's 6 bonds to F, of 1.96 to 2.11 Å, lengthen by between 0.06 and 0.39 Å. Another bond of 1.12 Å, between one F and one H, lengthens by 0.22 Å.", "The following capture's numbers are only for information, and aren't settled, since the energy of one of its two charges isn't. At a charge of 0 the defect can capture a hole from the valence-band top, which frees 4.72 eV. The atoms then move, by 3.4 amu^½ Å in mass-weighted distance, and give 1.77 eV to phonons, so the emission peaks at 2.95 eV. Of that relaxation, 0.49 eV is the correction for the cell's size, mostly for the ions' polarisation beyond it. The motion and its forces are only those within the cell. By the forces that set off that motion, the phonons' mean energy is 65 meV, and so the Huang–Rhys factor is 27. That makes the band 0.80 eV wide at half its height in the cold, and 0.87 eV at 300 K. The two states' parabolas cross 1.2 eV up, which is the classical barrier to capture without light. Any error in HSE06's gap passes into these energies.", "At a charge of 0 the electron is loosely trapped. In our tests such ones came out up to 1.1 eV deeper than in HSE06, so that charge's energy and levels aren't settled.", "These numbers aren't settled, and are only for information. The charges that came out stable are +1, 0 and −1. With the Fermi level at the valence-band top, the formation energy came out at 1.51 eV at a charge of 0. A localised carrier's energy is from an orbital of the distorted cell without it, and moves with its band edge from r²SCAN to HSE06. Counted from the valence-band top, the runs put the level (+1/0) at 4.72 eV and the level (0/−1) at 6.35 eV.", "H₂ is taken as no richer than at 1000 K and 1 bar, and all else is at 0 K. Steam and hydrogen's other gaseous compounds are counted only as solids at 0 K, so in a crystal that hydrogen reduces easily the true formation energy is higher. With the Fermi level less than 3.21 eV above the valence-band top its energy is below zero, so it would form until it had pushed the Fermi level back."]}, "run_times": {"this_property": ["Our DFT code, r²SCAN single point (8 atoms, 98 k-points): 6 s on 4 vCPUs (AMD EPYC).", "Our DFT code, HSE06 single point (8 atoms, 4×4×4 k-mesh): 11 s on 16 vCPUs (AMD EPYC).", "Our DFT code, r²SCAN single point with band energies (8 atoms, 6×6×6 k-mesh, bands at 4 k-points): 7 s on 4 vCPUs (AMD EPYC).", "Our DFT code, r²SCAN DFPT Γ-point phonons, permittivity and Born charges with their ground state (8 atoms, 98 k-points, further k-points of its own for the field's response): 11 s on 16 vCPUs (AMD EPYC).", "pydefect, finite-size charge corrections, 16 runs: 2 to 3 s each on 4 vCPUs, summing to 34 s.", "Its runs, timed or not, include those on the perfect crystal, and any on an element, but not those behind its hull of competing phases."]}}